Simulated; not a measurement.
{"series": "dissociative adsorption, as the crystal changes (reaction: P(SiH₃)₃(g) → P(SiH₃)₂* + SiH₃*; face: (001)-2×1; cover of the other sites: none; site: whichever two nearby dimer atoms give the lowest path)", "what_changes": "the crystal", "about": "These values are gathered from the members' own records, and the series may have further members that aren't given here. A pair of members is compared in the methods that have both. The methods disagree on it if two put it in opposite orders, each by more than any stated margin, and it's otherwise too close to tell if one is within that margin. Signs are counted likewise. A percentage is null where the mean size is within the margin. Agreement between methods doesn't show that they're right.", "quantities": [{"quantity": "the barrier from the lowest earlier minimum on the surface to the saddle, in eV", "methods_and_checks": ["Plane-wave PAW DFT on slabs in the DFT code, with no zero-point terms. A learned potential proposed the structures, r²SCAN+rVV10 converged them, and any other method is a single point on those. This sort of step missed our check against measurements. Against 3 measured activation energies of hydrides' and HCl's sticking on Si(001) and Ge(001), with zero-point terms added and the lowest of our mechanisms for each, r²SCAN+rVV10 was off by 0.33 eV on average (98% of their mean size), and too low in each. On the same structures the error was 0.26 eV (77%) in HSE06-D3(BJ), 0.21 eV (62%) in rev-vdW-DF2, 0.19 eV (57%) in RPBE. An apparent activation energy of sticking is only a rough measure of the saddle's energy from the gas. RPBE has no dispersion term, so can put a state that dispersion binds, as it does a large adsorbed molecule, far too high. The methods' agreement is therefore also counted without it."], "members": [{"member": "Ge, at whichever two nearby dimer atoms give the lowest path (bare Ge and bare Ge)", "r²SCAN+rVV10": 0.22, "HSE06-D3(BJ)": 0.27, "rev-vdW-DF2": 0.3, "RPBE": 0.3}, {"member": "Si, at whichever two nearby dimer atoms give the lowest path (bare Si and bare Si)", "note": "Its own record lists a doubt.", "r²SCAN+rVV10": 0.41, "HSE06-D3(BJ)": 0.5, "rev-vdW-DF2": 0.41, "RPBE": 0.22}], "agreement": {"margin": 0.03, "all methods but RPBE": {"on_each_member's_sign": {"agree": 2, "disagree": 0}, "on_each_pair's_order": {"agree": 1, "disagree": 0}}, "all methods": {"on_each_member's_sign": {"agree": 2, "disagree": 0}, "on_each_pair's_order": {"agree": 0, "disagree": 1}}, "HSE06-D3(BJ) against r²SCAN+rVV10": {"on_each_member's_sign": {"agree": 2, "disagree": 0}, "on_each_pair's_order": {"agree": 1, "disagree": 0}, "mean_difference": 0.07, "mean_absolute_difference_as_percent_of_the_mean_size": 22.2, "mean_absolute_difference_in_changes_between_members_as_percent_of_their_mean_size": 21.1}, "rev-vdW-DF2 against r²SCAN+rVV10": {"on_each_member's_sign": {"agree": 2, "disagree": 0}, "on_each_pair's_order": {"agree": 1, "disagree": 0}, "mean_difference": 0.04, "mean_absolute_difference_as_percent_of_the_mean_size": 12.7, "mean_absolute_difference_in_changes_between_members_as_percent_of_their_mean_size": 42.1}, "RPBE against r²SCAN+rVV10": {"on_each_member's_sign": {"agree": 2, "disagree": 0}, "on_each_pair's_order": {"agree": 0, "disagree": 1}, "mean_difference": -0.055, "mean_absolute_difference_as_percent_of_the_mean_size": 42.9, "mean_absolute_difference_in_changes_between_members_as_percent_of_their_mean_size": 142.1}}}, {"quantity": "the largest rise on the whole way from the reactants to the products, any desorption included, in eV", "methods_and_checks": ["Plane-wave PAW DFT on slabs in the DFT code, with no zero-point terms. A learned potential proposed the structures, r²SCAN+rVV10 converged them, and any other method is a single point on those. This sort of step missed our check against measurements. Against 3 measured activation energies of hydrides' and HCl's sticking on Si(001) and Ge(001), with zero-point terms added and the lowest of our mechanisms for each, r²SCAN+rVV10 was off by 0.33 eV on average (98% of their mean size), and too low in each. On the same structures the error was 0.26 eV (77%) in HSE06-D3(BJ), 0.21 eV (62%) in rev-vdW-DF2, 0.19 eV (57%) in RPBE. An apparent activation energy of sticking is only a rough measure of the saddle's energy from the gas. RPBE has no dispersion term, so can put a state that dispersion binds, as it does a large adsorbed molecule, far too high. The methods' agreement is therefore also counted without it."], "members": [{"member": "Ge, at whichever two nearby dimer atoms give the lowest path (bare Ge and bare Ge)", "r²SCAN+rVV10": 0.22, "HSE06-D3(BJ)": 0.27, "rev-vdW-DF2": 0.3, "RPBE": 0.3}, {"member": "Si, at whichever two nearby dimer atoms give the lowest path (bare Si and bare Si)", "note": "Its own record lists a doubt.", "r²SCAN+rVV10": 0.41, "HSE06-D3(BJ)": 0.5, "rev-vdW-DF2": 0.41, "RPBE": 0.22}], "agreement": {"margin": 0.03, "all methods but RPBE": {"on_each_member's_sign": {"agree": 2, "disagree": 0}, "on_each_pair's_order": {"agree": 1, "disagree": 0}}, "all methods": {"on_each_member's_sign": {"agree": 2, "disagree": 0}, "on_each_pair's_order": {"agree": 0, "disagree": 1}}, "HSE06-D3(BJ) against r²SCAN+rVV10": {"on_each_member's_sign": {"agree": 2, "disagree": 0}, "on_each_pair's_order": {"agree": 1, "disagree": 0}, "mean_difference": 0.07, "mean_absolute_difference_as_percent_of_the_mean_size": 22.2, "mean_absolute_difference_in_changes_between_members_as_percent_of_their_mean_size": 21.1}, "rev-vdW-DF2 against r²SCAN+rVV10": {"on_each_member's_sign": {"agree": 2, "disagree": 0}, "on_each_pair's_order": {"agree": 1, "disagree": 0}, "mean_difference": 0.04, "mean_absolute_difference_as_percent_of_the_mean_size": 12.7, "mean_absolute_difference_in_changes_between_members_as_percent_of_their_mean_size": 42.1}, "RPBE against r²SCAN+rVV10": {"on_each_member's_sign": {"agree": 2, "disagree": 0}, "on_each_pair's_order": {"agree": 0, "disagree": 1}, "mean_difference": -0.055, "mean_absolute_difference_as_percent_of_the_mean_size": 42.9, "mean_absolute_difference_in_changes_between_members_as_percent_of_their_mean_size": 142.1}}}, {"quantity": "the saddle's energy from the gas, in eV", "methods_and_checks": ["Plane-wave PAW DFT on slabs in the DFT code, with no zero-point terms. A learned potential proposed the structures, r²SCAN+rVV10 converged them, and any other method is a single point on those. This sort of step missed our check against measurements. Against 3 measured activation energies of hydrides' and HCl's sticking on Si(001) and Ge(001), with zero-point terms added and the lowest of our mechanisms for each, r²SCAN+rVV10 was off by 0.33 eV on average (98% of their mean size), and too low in each. On the same structures the error was 0.26 eV (77%) in HSE06-D3(BJ), 0.21 eV (62%) in rev-vdW-DF2, 0.19 eV (57%) in RPBE. An apparent activation energy of sticking is only a rough measure of the saddle's energy from the gas. RPBE has no dispersion term, so can put a state that dispersion binds, as it does a large adsorbed molecule, far too high. The methods' agreement is therefore also counted without it."], "members": [{"member": "Ge, at whichever two nearby dimer atoms give the lowest path (bare Ge and bare Ge)", "r²SCAN+rVV10": -1.23, "HSE06-D3(BJ)": -1.52, "rev-vdW-DF2": -0.94, "RPBE": 0.16}, {"member": "Si, at whichever two nearby dimer atoms give the lowest path (bare Si and bare Si)", "note": "Its own record lists a doubt.", "r²SCAN+rVV10": -1.31, "HSE06-D3(BJ)": -1.63, "rev-vdW-DF2": -1.22, "RPBE": -0.25}], "agreement": {"margin": 0.03, "all methods but RPBE": {"on_each_member's_sign": {"agree": 2, "disagree": 0}, "on_each_pair's_order": {"agree": 1, "disagree": 0}}, "all methods": {"on_each_member's_sign": {"agree": 1, "disagree": 1}, "on_each_pair's_order": {"agree": 1, "disagree": 0}}, "HSE06-D3(BJ) against r²SCAN+rVV10": {"on_each_member's_sign": {"agree": 2, "disagree": 0}, "on_each_pair's_order": {"agree": 1, "disagree": 0}, "mean_difference": -0.305, "mean_absolute_difference_as_percent_of_the_mean_size": 24.0, "mean_absolute_difference_in_changes_between_members_as_percent_of_their_mean_size": 37.5}, "rev-vdW-DF2 against r²SCAN+rVV10": {"on_each_member's_sign": {"agree": 2, "disagree": 0}, "on_each_pair's_order": {"agree": 1, "disagree": 0}, "mean_difference": 0.19, "mean_absolute_difference_as_percent_of_the_mean_size": 15.0, "mean_absolute_difference_in_changes_between_members_as_percent_of_their_mean_size": 250.0}, "RPBE against r²SCAN+rVV10": {"on_each_member's_sign": {"agree": 1, "disagree": 1}, "on_each_pair's_order": {"agree": 1, "disagree": 0}, "mean_difference": 1.23, "mean_absolute_difference_as_percent_of_the_mean_size": 96.5, "mean_absolute_difference_in_changes_between_members_as_percent_of_their_mean_size": 412.5}}}, {"quantity": "the adsorption energy, in eV", "methods_and_checks": ["Plane-wave PAW DFT on slabs in the DFT code, with no zero-point terms. A learned potential proposed the structures, r²SCAN+rVV10 converged them, and any other method is a single point on those. This sort of step missed our check against measurements. Against 3 measured activation energies of hydrides' and HCl's sticking on Si(001) and Ge(001), with zero-point terms added and the lowest of our mechanisms for each, r²SCAN+rVV10 was off by 0.33 eV on average (98% of their mean size), and too low in each. On the same structures the error was 0.26 eV (77%) in HSE06-D3(BJ), 0.21 eV (62%) in rev-vdW-DF2, 0.19 eV (57%) in RPBE. An apparent activation energy of sticking is only a rough measure of the saddle's energy from the gas. RPBE has no dispersion term, so can put a state that dispersion binds, as it does a large adsorbed molecule, far too high. The methods' agreement is therefore also counted without it."], "members": [{"member": "Ge, at whichever two nearby dimer atoms give the lowest path (bare Ge and bare Ge)", "r²SCAN+rVV10": -1.45, "HSE06-D3(BJ)": -1.79, "rev-vdW-DF2": -1.25, "RPBE": -0.14}, {"member": "Si, at whichever two nearby dimer atoms give the lowest path (bare Si and bare Si)", "note": "Its own record lists a doubt.", "r²SCAN+rVV10": -1.72, "HSE06-D3(BJ)": -2.12, "rev-vdW-DF2": -1.63, "RPBE": -0.47}], "agreement": {"margin": 0.03, "all methods but RPBE": {"on_each_member's_sign": {"agree": 2, "disagree": 0}, "on_each_pair's_order": {"agree": 1, "disagree": 0}}, "all methods": {"on_each_member's_sign": {"agree": 2, "disagree": 0}, "on_each_pair's_order": {"agree": 1, "disagree": 0}}, "HSE06-D3(BJ) against r²SCAN+rVV10": {"on_each_member's_sign": {"agree": 2, "disagree": 0}, "on_each_pair's_order": {"agree": 1, "disagree": 0}, "mean_difference": -0.37, "mean_absolute_difference_as_percent_of_the_mean_size": 23.3, "mean_absolute_difference_in_changes_between_members_as_percent_of_their_mean_size": 22.2}, "rev-vdW-DF2 against r²SCAN+rVV10": {"on_each_member's_sign": {"agree": 2, "disagree": 0}, "on_each_pair's_order": {"agree": 1, "disagree": 0}, "mean_difference": 0.145, "mean_absolute_difference_as_percent_of_the_mean_size": 9.1, "mean_absolute_difference_in_changes_between_members_as_percent_of_their_mean_size": 40.7}, "RPBE against r²SCAN+rVV10": {"on_each_member's_sign": {"agree": 2, "disagree": 0}, "on_each_pair's_order": {"agree": 1, "disagree": 0}, "mean_difference": 1.28, "mean_absolute_difference_as_percent_of_the_mean_size": 80.8, "mean_absolute_difference_in_changes_between_members_as_percent_of_their_mean_size": 22.2}}}, {"quantity": "the reaction energy, in eV", "methods_and_checks": ["Plane-wave PAW DFT on slabs in the DFT code, with no zero-point terms. A learned potential proposed the structures, r²SCAN+rVV10 converged them, and any other method is a single point on those. This sort of step missed our check against measurements. Against 3 measured activation energies of hydrides' and HCl's sticking on Si(001) and Ge(001), with zero-point terms added and the lowest of our mechanisms for each, r²SCAN+rVV10 was off by 0.33 eV on average (98% of their mean size), and too low in each. On the same structures the error was 0.26 eV (77%) in HSE06-D3(BJ), 0.21 eV (62%) in rev-vdW-DF2, 0.19 eV (57%) in RPBE. An apparent activation energy of sticking is only a rough measure of the saddle's energy from the gas. RPBE has no dispersion term, so can put a state that dispersion binds, as it does a large adsorbed molecule, far too high. The methods' agreement is therefore also counted without it."], "members": [{"member": "Ge, at whichever two nearby dimer atoms give the lowest path (bare Ge and bare Ge)", "r²SCAN+rVV10": -2.17, "HSE06-D3(BJ)": -2.52, "rev-vdW-DF2": -1.82, "RPBE": -0.68}, {"member": "Si, at whichever two nearby dimer atoms give the lowest path (bare Si and bare Si)", "note": "Its own record lists a doubt.", "r²SCAN+rVV10": -2.82, "HSE06-D3(BJ)": -3.22, "rev-vdW-DF2": -2.67, "RPBE": -1.45}], "agreement": {"margin": 0.03, "all methods but RPBE": {"on_each_member's_sign": {"agree": 2, "disagree": 0}, "on_each_pair's_order": {"agree": 1, "disagree": 0}}, "all methods": {"on_each_member's_sign": {"agree": 2, "disagree": 0}, "on_each_pair's_order": {"agree": 1, "disagree": 0}}, "HSE06-D3(BJ) against r²SCAN+rVV10": {"on_each_member's_sign": {"agree": 2, "disagree": 0}, "on_each_pair's_order": {"agree": 1, "disagree": 0}, "mean_difference": -0.375, "mean_absolute_difference_as_percent_of_the_mean_size": 15.0, "mean_absolute_difference_in_changes_between_members_as_percent_of_their_mean_size": 7.7}, "rev-vdW-DF2 against r²SCAN+rVV10": {"on_each_member's_sign": {"agree": 2, "disagree": 0}, "on_each_pair's_order": {"agree": 1, "disagree": 0}, "mean_difference": 0.25, "mean_absolute_difference_as_percent_of_the_mean_size": 10.0, "mean_absolute_difference_in_changes_between_members_as_percent_of_their_mean_size": 30.8}, "RPBE against r²SCAN+rVV10": {"on_each_member's_sign": {"agree": 2, "disagree": 0}, "on_each_pair's_order": {"agree": 1, "disagree": 0}, "mean_difference": 1.43, "mean_absolute_difference_as_percent_of_the_mean_size": 57.3, "mean_absolute_difference_in_changes_between_members_as_percent_of_their_mean_size": 18.5}}}]}